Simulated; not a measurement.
{"property": "hyperfine couplings of a paramagnetic defect, as ESR and ENDOR would see them", "host": "α-quartz SiO₂", "formula": "SiO2", "defect": "N on a site of O next to an interstitial Na", "symbol": "N_O–Na_i", "charge": 1, "spin_S": "1/2", "method": "Every coupling is calculated by DFT, and not measured, in the plane-wave PAW program VASP 6.6.1 (a patched build), with the tensors as in Szász, Hornos, Marsman and Gali (Phys. Rev. B 88, 075202). Each is under its method's name: the screened hybrid HSE06; DD-PBE0, an unscreened hybrid with a share of 1/ε∞ = 0.417 of exact exchange (with ε∞ from r²SCAN in our DFT code); the meta-GGA r²SCAN; or the GGA PBEsol. With less exact exchange a trapped carrier tends to spread further. The cell has 144 sites, on r²SCAN's lattice from our DFT code, with the Γ point alone, a cutoff of 400 eV and the PAW files N, Na_pv, O and Si_GW. The starting structure and the spin came from an earlier search over sites, shapes and spins, in r²SCAN and HSE06 in our DFT code. HSE06 relaxed it at that spin, aiming at forces under 0.05 eV/Å. Each method was then made self-consistent at that one structure and spin, from HSE06's orbitals. The contact term includes VASP's perturbative term for the core's polarisation at N and O, which VASP finds with a GGA's potential in every method. It leaves out the frozen core's polarisation at Na and Si. The calculation is scalar-relativistic, with no spin–orbit coupling, and so has no g shift and no orbital term. It has no vibrations either. Nuclear spins, moments and abundances are from EasySpin's table, after Stone (IAEA INDC(NDS)-0658 and 0650).", "lab_check": "For nuclei other than transition-metal guests' own, the method passed its check against 73 measured couplings of 45 centres: HSE06's median error in a coupling's size was 7%, with 65 within 30%. DD-PBE0's was 7%, r²SCAN's 10% and PBEsol's 19%. HSE06's median error in 16 measured quadrupole couplings' sizes was 8%, and 58 of 71 centres had the point group of their source's model. Signs weren't checked, and many of the measured values were read from abstracts or from others' tables. Another 8 measured centres have no finished calculation.", "known_error": "In tests in HSE06 on a few centres, the largest coupling of the atom with the most spin changed by up to 7% in a cell twice as large (5 centres, in SiC, AlN, Si₃N₄ and HfO₂), by up to 3% with a higher cutoff and finer grids (9 centres), and by under 1% when relaxed further (10). In the first two of those tests, weaker couplings changed by up to 11% and 6%. All of those were at the Γ point. For five more centres in smaller cells of InGaZnO₄, In₂O₃ and ZnO, three of them at a mean-value point, the higher cutoff and finer grids changed none by over 4%. In narrower gaps the spin reaches further, and the errors are larger: for Se⁺ in Si, in PBEsol, 512 sites on a mesh changed the nearest Si's coupling by about 20%, and a weaker one by over a factor of two. Each PAW file was tested on a few small radicals or free ions, against all-electron X2C in PySCF in the same functional, with the coupling's operator by our own code. Each isotope below has VASP's error in a for the worst test with s-like spin, and for the worst with pure p or d spin, whose a comes from polarisation alone, where there was such a test. Those errors are percentages of the all-electron HSE06 value, and a positive one lies on the side away from zero. With p or d spin, much of r²SCAN's and PBEsol's difference from HSE06 in a is this error in the core's treatment, so b and the atoms' spins compare the functionals more fairly. The field gradients weren't tested in that way. Quadrupole couplings of B, Zn, Ga, Ge and In may be somewhat off. Searching 61 defects again, with three times the random moves, found a lower state at 7 of their 183 stable charges (4%).", "definitions": "Couplings are for H = S·A·I, with the state's whole spin S, and include the sign of the isotope's magnetic moment. The isotropic part a is the contact term. The axial part b is half of the dipolar principal value of largest size, so an axial tensor has a + 2b along its axis and a − b across it. At g = 2, 28.0 MHz splits a line by 1 mT. Vzz is the electric field gradient's principal value of largest size, and η is |Vxx − Vyy|/|Vzz|. In the methods other than HSE06, b and Vzz are from the principal values whose axes lie nearest to HSE06's. An atom's spin is the net spin, in electrons, of all the space that is nearer to it than to any other atom, so a vacancy's is shared among its neighbours. The parts by angular momentum are those within its PAW sphere, which misses much of a diffuse orbital and can take in some of a neighbour's. Places are in Å from the defect's middle. They and the axes are in the Cartesian frame of the primitive cell below. A small v is a vacancy.", "structure_in_HSE06": {"in_words": "One Na lies between the sites, with 5 O at 2.16 to 2.53 Å and 1 N at 2.43 Å. One N lies on a 2-fold site of O, with 2 Si at 1.72 to 1.73 Å and 1 Na at 2.43 Å. Those two atoms are 2.43 Å apart.", "atoms_as_element_x_y_z_spin": ["Na -0.72 0.58 0.79 0.00", "N 0.72 -0.58 -0.79 0.88", "Si 1.91 0.54 -0.25 0.01", "Si 0.69 -1.82 -1.99 0.01", "O -2.63 -0.42 0.94 0.00", "O 1.08 1.78 0.41 0.00"]}, "spin_on_all_atoms_by_element": {"HSE06": {"N": 0.88, "Na": 0.0, "O": 0.11, "Si": 0.01}, "DD-PBE0": {"N": 0.9, "Na": 0.0, "O": 0.09, "Si": 0.01}, "r²SCAN": {"N": 0.86, "Na": 0.0, "O": 0.14, "Si": 0.0}, "PBEsol": {"N": 0.8, "Na": 0.0, "O": 0.19, "Si": 0.01}}, "isotopes": {"¹⁴N": {"I": "1", "γ/2π_MHz/T": 3.078, "Q_barn": 0.02044, "natural_abundance_percent": 99.632, "tests_on_radicals": {"with s-like spin": {"all_electron_a_in_HSE06_MHz": 127, "VASP's_error_percent": {"HSE06": 2, "r²SCAN": 13, "PBEsol": 5}}, "with pure p spin": {"all_electron_a_in_HSE06_MHz": 26.2, "VASP's_error_percent": {"HSE06": 6, "r²SCAN": 67, "PBEsol": 22}}, "VASP's_error_in_b_in_HSE06_percent": 3}}, "²³Na": {"I": "3/2", "γ/2π_MHz/T": 11.269, "Q_barn": 0.104, "natural_abundance_percent": 100.0, "tests_on_radicals": {"with s-like spin": {"all_electron_a_in_HSE06_MHz": 877, "VASP's_error_percent": {"HSE06": -3, "r²SCAN": -13, "PBEsol": -3}}}}, "²⁹Si": {"I": "1/2", "γ/2π_MHz/T": -8.465, "natural_abundance_percent": 4.6832, "tests_on_radicals": {"with s-like spin": {"all_electron_a_in_HSE06_MHz": -416, "VASP's_error_percent": {"HSE06": 1, "r²SCAN": -5, "PBEsol": 2}}, "with pure p spin": {"all_electron_a_in_HSE06_MHz": -145, "VASP's_error_percent": {"HSE06": 3, "r²SCAN": -15, "PBEsol": 8}}, "VASP's_error_in_b_in_HSE06_percent": -1}}, "¹⁷O": {"I": "5/2", "γ/2π_MHz/T": -5.774, "Q_barn": -0.0256, "natural_abundance_percent": 0.038, "tests_on_radicals": {"with s-like spin": {"all_electron_a_in_HSE06_MHz": -275, "VASP's_error_percent": {"HSE06": 3, "r²SCAN": 15, "PBEsol": 6}}, "with pure p spin": {"all_electron_a_in_HSE06_MHz": -58.8, "VASP's_error_percent": {"HSE06": 5, "r²SCAN": 69, "PBEsol": 19}}, "VASP's_error_in_b_in_HSE06_percent": 2}}}, "about_the_shells": "No symmetry was imposed on the runs. The approximate point group has those of the crystal's operations that keep the nearby atoms within 0.07 Å (0.2 Å in a flexible network, if its bonds match), and the main spins and their couplings within 15%, in HSE06 or on a mesh if one was run. Spins and tensors are averaged over it, since the supercell and its k-point often have less symmetry than the defect. Where they split like nuclei by more than that, the group found is too low. A shell is the nuclei of one element that lie about as far from the defect's middle and whose principal values match within about 5% of the largest, by symmetry or by chance. Its values are their mean, and its place, neighbours and axis are those of one of them. Only the defect's own atoms, those with the most spin and the most strongly coupled are given, and none that lies nearly as close to the defect's image in the next cell. The values are for one frozen structure, whose spin can be gathered on fewer atoms than ESR finds. A real centre that hops or tunnels between like distortions shows their average, and one on another of the host's sites may differ.", "approximate_point_group": "C1", "shells": [{"nucleus": "¹⁴N", "count": 1, "role": "the defect's own and the one with the most spin in HSE06", "place_Å": "0.72 -0.58 -0.79", "neighbours": "2 Si at 1.72 to 1.73 Å and 1 Na at 2.43 Å", "spin_on_each_atom": {"HSE06": 0.88, "DD-PBE0": 0.903, "r²SCAN": 0.863, "PBEsol": 0.801}, "spin_in_its_sphere_in_HSE06": {"s": 0.02, "p": 0.547}, "isotropic_a_MHz": {"HSE06": 24.6, "DD-PBE0": 28.4, "r²SCAN": 49.2, "PBEsol": 17.9}, "core's_part_of_a_in_HSE06_MHz": -39.2, "axial_b_MHz": {"HSE06": 40.0, "DD-PBE0": 40.6, "r²SCAN": 39.8, "PBEsol": 36.2}, "principal_values_in_HSE06_MHz": [105, -15.7, -15.1], "axis_of_b_in_HSE06": "0.34 -0.65 0.68", "quadrupole_coupling_eQVzz/h_MHz": {"HSE06": 5.68, "DD-PBE0": 5.78, "r²SCAN": 5.57, "PBEsol": 5.14}, "η_in_HSE06": 0.56}, {"nucleus": "²³Na", "count": 1, "role": "the defect's own", "place_Å": "-0.72 0.58 0.79", "from_the_nearest_atom_with_the_most_spin_Å": 2.43, "neighbours": "5 O at 2.16 to 2.53 Å and 1 N at 2.43 Å", "spin_on_each_atom": {"HSE06": -0.001, "DD-PBE0": -0.001, "r²SCAN": -0.002, "PBEsol": -0.001}, "spin_in_its_sphere_in_HSE06": {"s": -0.001}, "isotropic_a_MHz": {"HSE06": -4.74, "DD-PBE0": -4.82, "r²SCAN": -4.79, "PBEsol": -4.84}, "axial_b_MHz": {"HSE06": 0.71, "DD-PBE0": 0.7, "r²SCAN": 0.6, "PBEsol": 0.67}, "principal_values_in_HSE06_MHz": [-5.69, -5.22, -3.31], "axis_of_b_in_HSE06": "-0.60 0.37 0.70", "quadrupole_coupling_eQVzz/h_MHz": {"HSE06": -4.98, "DD-PBE0": -4.92, "r²SCAN": -4.78, "PBEsol": -4.57}, "η_in_HSE06": 0.65}, {"nucleus": "²⁹Si", "count": 1, "place_Å": "1.91 0.54 -0.25", "from_the_nearest_atom_with_the_most_spin_Å": 1.72, "neighbours": "3 O at 1.59 to 1.63 Å and 1 N at 1.72 Å", "spin_on_each_atom": {"HSE06": 0.006, "DD-PBE0": 0.006, "r²SCAN": 0.002, "PBEsol": 0.005}, "spin_in_its_sphere_in_HSE06": {"s": -0.004, "p": -0.007, "d": 0.006}, "isotropic_a_MHz": {"HSE06": 37.4, "DD-PBE0": 40.6, "r²SCAN": 39.8, "PBEsol": 33.3}, "axial_b_MHz": {"HSE06": 0.51, "DD-PBE0": 0.45, "r²SCAN": 0.32, "PBEsol": 0.6}, "principal_values_in_HSE06_MHz": [38.4, 37.1, 36.7], "axis_of_b_in_HSE06": "-0.54 0.36 0.77"}, {"nucleus": "²⁹Si", "count": 1, "place_Å": "0.69 -1.82 -1.99", "from_the_nearest_atom_with_the_most_spin_Å": 1.73, "neighbours": "3 O at 1.60 to 1.61 Å and 1 N at 1.73 Å", "spin_on_each_atom": {"HSE06": 0.006, "DD-PBE0": 0.005, "r²SCAN": 0.001, "PBEsol": 0.005}, "spin_in_its_sphere_in_HSE06": {"s": -0.004, "p": -0.006, "d": 0.005}, "isotropic_a_MHz": {"HSE06": 35.5, "DD-PBE0": 38.4, "r²SCAN": 38.2, "PBEsol": 32.4}, "axial_b_MHz": {"HSE06": -0.63, "DD-PBE0": -0.72, "r²SCAN": -0.66, "PBEsol": -0.56}, "principal_values_in_HSE06_MHz": [36.6, 35.6, 34.2], "axis_of_b_in_HSE06": "-0.39 0.73 -0.56"}, {"nucleus": "¹⁷O", "count": 1, "place_Å": "-0.33 -1.32 -3.13", "from_the_nearest_atom_with_the_most_spin_Å": 2.67, "neighbours": "2 Si at 1.61 Å", "spin_on_each_atom": {"HSE06": 0.024, "DD-PBE0": 0.019, "r²SCAN": 0.029, "PBEsol": 0.041}, "spin_in_its_sphere_in_HSE06": {"s": 0.002, "p": 0.02}, "isotropic_a_MHz": {"HSE06": -11.4, "DD-PBE0": -11.6, "r²SCAN": -13.2, "PBEsol": -10.3}, "core's_part_of_a_in_HSE06_MHz": 3.27, "axial_b_MHz": {"HSE06": -4.48, "DD-PBE0": -3.7, "r²SCAN": -5.52, "PBEsol": -6.99}, "principal_values_in_HSE06_MHz": [-20.4, -7.03, -6.82], "axis_of_b_in_HSE06": "0.15 0.71 0.69", "quadrupole_coupling_eQVzz/h_MHz": {"HSE06": -5.28, "DD-PBE0": -5.41, "r²SCAN": -4.98, "PBEsol": -4.85}, "η_in_HSE06": 0.17}, {"nucleus": "¹⁷O", "count": 1, "place_Å": "2.75 -0.16 0.91", "from_the_nearest_atom_with_the_most_spin_Å": 2.68, "neighbours": "2 Si at 1.60 to 1.62 Å", "spin_on_each_atom": {"HSE06": 0.036, "DD-PBE0": 0.03, "r²SCAN": 0.044, "PBEsol": 0.055}, "spin_in_its_sphere_in_HSE06": {"s": 0.001, "p": 0.032}, "isotropic_a_MHz": {"HSE06": -2.36, "DD-PBE0": -3.79, "r²SCAN": -3.94, "PBEsol": -0.07}, "core's_part_of_a_in_HSE06_MHz": 5.62, "axial_b_MHz": {"HSE06": -7.02, "DD-PBE0": -6.01, "r²SCAN": -8.29, "PBEsol": -9.63}, "principal_values_in_HSE06_MHz": [-16.4, 4.66, 4.65], "axis_of_b_in_HSE06": "0.77 0.46 0.44", "quadrupole_coupling_eQVzz/h_MHz": {"HSE06": -5.07, "DD-PBE0": -5.21, "r²SCAN": -4.76, "PBEsol": -4.66}, "η_in_HSE06": 0.33}, {"nucleus": "¹⁷O", "count": 1, "place_Å": "0.18 -3.17 -1.30", "from_the_nearest_atom_with_the_most_spin_Å": 2.69, "neighbours": "2 Si at 1.60 to 1.61 Å", "spin_on_each_atom": {"HSE06": 0.019, "DD-PBE0": 0.015, "r²SCAN": 0.024, "PBEsol": 0.033}, "spin_in_its_sphere_in_HSE06": {"p": 0.017}, "isotropic_a_MHz": {"HSE06": -2.63, "DD-PBE0": -3.25, "r²SCAN": -3.44, "PBEsol": -1.16}, "core's_part_of_a_in_HSE06_MHz": 2.84, "axial_b_MHz": {"HSE06": -3.81, "DD-PBE0": -3.17, "r²SCAN": -4.72, "PBEsol": -5.79}, "principal_values_in_HSE06_MHz": [-10.3, 1.28, 1.08], "axis_of_b_in_HSE06": "0.40 0.68 0.61", "quadrupole_coupling_eQVzz/h_MHz": {"HSE06": -5.32, "DD-PBE0": -5.45, "r²SCAN": -5.03, "PBEsol": -4.94}, "η_in_HSE06": 0.15}, {"nucleus": "¹⁷O", "count": 1, "place_Å": "2.79 1.07 -1.47", "from_the_nearest_atom_with_the_most_spin_Å": 2.74, "neighbours": "2 Si at 1.59 to 1.62 Å", "spin_on_each_atom": {"HSE06": 0.011, "DD-PBE0": 0.009, "r²SCAN": 0.015, "PBEsol": 0.02}, "spin_in_its_sphere_in_HSE06": {"p": 0.01}, "isotropic_a_MHz": {"HSE06": -0.92, "DD-PBE0": -1.06, "r²SCAN": -1.45, "PBEsol": -0.15}, "core's_part_of_a_in_HSE06_MHz": 1.76, "axial_b_MHz": {"HSE06": -2.39, "DD-PBE0": -2.0, "r²SCAN": -2.96, "PBEsol": -3.58}, "principal_values_in_HSE06_MHz": [-5.7, 1.65, 1.29], "axis_of_b_in_HSE06": "0.95 0.19 0.25", "quadrupole_coupling_eQVzz/h_MHz": {"HSE06": -4.82, "DD-PBE0": -4.93, "r²SCAN": -4.56, "PBEsol": -4.48}, "η_in_HSE06": 0.23}], "agreement_between_methods": {"about": "Each is against HSE06. The overlap is 1 − Σ|s − s′|/Σ(|s| + |s′|) over all atoms, and is 1 where their spins are the same. The counts and the mean are over the shells above that have a principal value of 5 MHz or more in HSE06, and the mean is of the changes' sizes, in the principal value whose axis lies nearest to that of HSE06's largest.", "DD-PBE0": {"overlap_of_the_atoms'_spins": 0.98, "shells_with_the_same_sign_of_a": "8 of 8", "same_strongest_shell": true, "mean_change_in_the_largest_principal_value_percent": 6}, "r²SCAN": {"overlap_of_the_atoms'_spins": 0.97, "shells_with_the_same_sign_of_a": "8 of 8", "same_strongest_shell": true, "mean_change_in_the_largest_principal_value_percent": 17}, "PBEsol": {"overlap_of_the_atoms'_spins": 0.92, "shells_with_the_same_sign_of_a": "8 of 8", "same_strongest_shell": true, "mean_change_in_the_largest_principal_value_percent": 15}}, "host_crystal": {"space_group": "P3_221", "primitive_cell_Å": ["4.9192 0.0000 0.0000", "-2.4596 4.2602 0.0000", "0.0000 0.0000 5.4160"], "supercell_matrix": [[-2, 1, 0], [-2, -3, 0], [2, 1, 2]], "nearest_image_Å": 13}, "run_times": ["a rough start in PBEsol or PBEsol+U, an HSE06 relaxation, and the couplings in HSE06 and then in the three other methods, in VASP (145 atoms): 4,783 s on 16 vCPUs (AMD EPYC)."]}